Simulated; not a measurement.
{"formula": "Ba4SrHf5O15", "space_group": "R-3m", "property": "orbital make-up of the electronic states", "method": {"name": "r²SCAN, with Löwdin's projections of the states", "program": "our DFT code", "known_error": "In our tests on 61 crystals, our DFT code and VASP agreed within 0.05 eV on a centre and 1 point on a share nine times in ten, but another choice of orbitals often changes a share by 10 to 60% of itself, and typically moves a centre by 0.1 eV, or by 0.3 for an early metal's d and 0.7 for a metal's p."}, "notes": ["Our DFT code projects the states on free atoms' orbitals, made orthogonal by Löwdin's method, and our own script averages over energy, so counts and shares are approximate.", "A shell's centre is the mean energy of the middle 80% of its filled states, over all its element's atoms, and its marks are the means around their 10% and 90% points. Its count includes its share of the bonds, so a formally empty shell has one too.", "What a shell has below the lowest energy that is counted, as in the 2s bands of N, O and F, is left out, so its count can be short.", "Energies are from the valence-band top, and states are counted down to −12 eV, or −17 for Ba 5p. A shell may have gaps between its marks, so its centre is a mean and needn't be a level. Weight in a distant band can pull a mark far out, and the centre too.", "The shares of the highest filled and the lowest empty state are means over any states that are degenerate with them. Those within 0.3 eV can differ, since a flatter band nearby can outweigh that state.", "The rest of the states lies in shells that aren't named, such as most elements' outer s, or in no orbital, as between the atoms. Most metals' empty p shells aren't projected on, so their neighbours' counts and shares take in part of that weight.", "The empty d shells of Ba and Sr are projected on for the shares, and not for the counts.", "The d shells of Ba and Sr are wide enough to take in part of the neighbours' states, so their weight in the filled states can be too high.", "These states are calculated without spin–orbit coupling, which would split Ba 5p and Hf 5d.", "The remaining notes are on the crystal's structure and ground state.", "The gap in r²SCAN is typically 20 to 30% too narrow, by our tests."], "structure": {"cell": {"a": 5.892, "c": 36.061}, "sites": [["Ba", "6c", 0, 0, 0.1999], ["Ba", "6c", 0, 0, 0.3996], ["Sr", "3a", 0, 0, 0], ["Hf", "3b", 0, 0, 0.5], ["Hf", "6c", 0, 0, 0.0995], ["Hf", "6c", 0, 0, 0.3003], ["O", "9e", 0.5, 0, 0], ["O", "18h", 0.1654, 0.8346, 0.9341], ["O", "18h", 0.1666, 0.8334, 0.1332]], "relaxed_in": "r²SCAN", "starting_structure": "a calculated one from the Materials Project"}, "values": {"filled_shells": {"Ba 5p": {"electrons_per_atom": 5.9, "centre_eV": -10.56, "lower_mark_eV": -10.8, "upper_mark_eV": -9.4}, "Hf 5d": {"electrons_per_atom": 1.8, "centre_eV": -2.79, "lower_mark_eV": -4.6, "upper_mark_eV": -1.6}, "O 2p": {"electrons_per_atom": 5.1, "centre_eV": -1.75, "lower_mark_eV": -3.5, "upper_mark_eV": -0.4}}, "shares_within_0.3_eV_of_the_valence_band_top_percent": {"O 2p": 97, "Ba 5d": 1, "the rest": 1}, "shares_within_0.3_eV_of_the_conduction_band_bottom_percent": {"Hf 5d": 82, "Ba 5d": 13, "Sr 4d": 2, "O 2p": 2, "the rest": 1}, "shares_of_the_highest_filled_state_percent": {"O 2p": 99, "the rest": 1}, "shares_of_the_lowest_empty_state_percent": {"Hf 5d": 82, "Ba 5d": 15, "Sr 4d": 3}}, "ground_state": {"method": "r²SCAN", "program": "our DFT code", "energy_above_hull_meV_per_atom": 9, "magnetic_order": "none"}, "notes_on_the_results": {"notes": ["The highest energy at which Ba 5p holds most of the states is −10.27 eV, and the next band begins 0.50 eV above that."]}, "run_times": {"this_property": ["Our DFT code, r²SCAN single point with density of states, 2 runs (25 atoms, 5×5×5 k-mesh, 11×11×11 k-mesh for the density of states): 74 to 79 s each on 16 vCPUs (AMD EPYC).", "Of these, the runs added for the analysis of the shells (methods run: r²SCAN) used 20 vCPU-minutes.", "Of these, the runs added for the analysis of the band edges (methods run: r²SCAN) used 21 vCPU-minutes.", "A calculation may also rest on runs that weren't added for it."]}}